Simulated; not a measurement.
{"title": "Diffusion of Sc through RuTi, by Ru vacancies", "series": ["Guests in RuTi, on the Ru site", "Sc in intermetallic compounds, on a host atom's site"], "method": "Plane-wave PAW DFT in our DFT code, in a neutral periodic cell of the ideal crystal, of fixed size, at 0 K, with no zero-point energy or spin–orbit coupling. The learned potential PET-OMat-S 1.0 proposed starting structures, and gives none of the values. r²SCAN relaxed them with quicker settings: a 2×2×2 k-mesh, a smearing of 0.2 eV, coarser grids, larger cores for a host's late metals, and plane waves that fade out around 390 eV. r²SCAN's energies are single points at those structures, on a 5×5×5 mesh (interpolated from a coarser one) with that cutoff at 450 eV and a search for lower electronic and magnetic states, and are extrapolated from a smearing of 0.1 eV to none. PBEsol, RPBE and optB86b-vdW gave single points on the coarse mesh, with spin only where r²SCAN has moments and with those structures stretched to each one's own lattice, and take r²SCAN's correction for the mesh.", "search": "The potential found 10 forms and tried 51 paths between them. r²SCAN then made 18 relaxations, screened the saddles that could matter by single points, and made 13 climbing-image elastic bands, from bent starts. No saddle's vibrations were calculated. The search allows one vacancy, within 5.6 Å of the guest, and at most one host atom on a wrong site, so it leaves out clusters of vacancies. This is diffusion through the perfect lattice, while in a real film grain boundaries are often much faster.", "definitions": "The migration barrier is the highest saddle of the lowest path found on which the guest can travel without end, over the defect's lowest form. The pair has to travel as a whole, so the vacancy must also get round the guest, or leave it and come back. A binding energy is positive where the two attract. The activation energies are the highest saddle over the lone guest on its site, with and without the cost of making the vacancy, and hold at low temperature while few guests are paired. But where a vacancy costs less than the binding energy, most guests on these sites are paired in equilibrium, so the one with equilibrium vacancies counts from the pair, and equals the migration barrier. Clusters aren't allowed for. A guest that prefers another sort of site has to pay that difference too. A removed host atom goes to a reservoir at either of two limits. Each is where the host meets that pure element (hexagonal close-packed Ru; hexagonal close-packed Ti) or, if that comes first, where the other element's vacancies cost nothing. Each method has its own limits, which are named as in r²SCAN. These are outer bounds, which ignore antisites, the host's other compounds and any that the guest would form. A relaxation volume is by how much the defect would swell a free crystal, and directions are on the conventional cell's three axes.", "known_errors": "Against measurements, the main method's activation energies with equilibrium vacancies, taken at a pure element's chemical potential or midway between the two and not at these records' narrower limits, were 51% off on average (2.25 eV, and at worst 101% too high, for Mo in MoSi₂) for 10 cases in TiC, ZrC, NbC, NiAl, MoSi₂, TiSi₂, CoSi₂ and TiN, and 9 were too high. That misses our mark for the values. The other functionals erred alike. The cell's size and the search's limits explain a part. The rest, which wasn't tested, is probably that real samples are off stoichiometry, and diffuse by clusters of defects or along boundaries. So diffusion in a real film may be many decades faster. The barrier wasn't checked apart from the other terms. In tests, a final mesh 1.6 times as dense moved 9 barriers by 0.01 eV on average (0.4% of their size, and 0.03 eV at most), and 21 vacancies' formation energies by 0.03 eV on average (1.4% of their size, and 0.13 eV at most). Cells of twice the size moved 14 barriers by 0.09 eV on average (3.0% of their size, and 0.39 eV at most), and 12 vacancies' formation energies by 0.07 eV on average (2.3% of their size, and 0.29 eV at most). VASP in our DFT code's place moved 7 barriers by 0.01 eV on average (0.3% of their size, and 0.02 eV at most), and 4 vacancies' formation energies by 0.01 eV on average (0.3% of their size, and 0.02 eV at most). The search can miss a lower path or form. Of 53 routes that a test searched again, twice as hard and with other potentials, 4 ended with a saddle or a resting form over 0.1 eV lower, and 2 with one that much higher, by up to 23% of the barrier. Binding energies are less sure in proportion. The denser mesh moved 7 of them by 0.03 eV on average (9% of their size, and 0.06 eV at most), and the larger cells moved 10 by 0.04 eV (10%, and 0.14 eV at most).", "doubts": ["Some of these results are doubtful; see the notes after them."], "host": {"name": "RuTi", "structure": "CsCl type", "space_group": "Pm-3m (221)", "r²SCAN lattice constants, Å": [3.066, 3.066, 3.066], "r²SCAN bulk modulus, GPa": 229, "supercell": "108 sites, at least 13.01 Å from their images", "formation energy, eV per atom": {"r²SCAN": -0.85, "PBEsol": -0.75, "RPBE": -0.74, "optB86b-vdW": -0.76}, "r²SCAN mean Bader charges, e": {"Ru": -1.45, "Ti": 1.45}, "r²SCAN chemical potentials, in eV from the pure elements'": {"Ru-rich": {"Ru": 0.0, "Ti": -1.7}, "Ti-rich": {"Ru": -1.7, "Ti": 0.0}}}, "values": {"migration barrier, eV": {"r²SCAN": 4.44, "PBEsol": 4.36, "RPBE": 4.12, "optB86b-vdW": 4.25}, "vacancy's formation energy, eV": {"against pure Ru": {"r²SCAN": 2.89, "PBEsol": 2.72, "RPBE": 2.51, "optB86b-vdW": 2.67}, "Ru-rich": {"r²SCAN": 2.89, "PBEsol": 2.72, "RPBE": 2.51, "optB86b-vdW": 2.67}, "Ti-rich": {"r²SCAN": 1.19, "PBEsol": 1.21, "RPBE": 1.03, "optB86b-vdW": 1.14}}, "activation energy with equilibrium vacancies, eV": {"Ru-rich": {"r²SCAN": 6.61, "PBEsol": 6.58, "RPBE": 6.08, "optB86b-vdW": 6.37}, "Ti-rich": {"PBEsol": 5.07, "RPBE": 4.6, "optB86b-vdW": 4.85}}, "binding energy of the lowest pair, eV": {"PBEsol": 0.49, "RPBE": 0.55, "optB86b-vdW": 0.55}, "activation energy at a fixed concentration of vacancies, eV": {"PBEsol": 3.86, "RPBE": 3.57, "optB86b-vdW": 3.71}, "r²SCAN binding energy of a pair 5.31 Å apart, partly with the quicker settings, eV": 0.48, "the path's highest hop that moves the guest": {"in which": "the guest moves 3.28 Å", "its top over the lowest pair, eV": {"r²SCAN": 2.78, "PBEsol": 2.64, "RPBE": 2.66, "optB86b-vdW": 2.71}}, "directions": "That barrier is for travel in all three dimensions."}, "rates": {"about": "Each is log₁₀ of a rate in s⁻¹, as ν exp(−E/kT) with that functional's energy. ν is 4.5 THz, the frequency in a sine-shaped well of the limiting hop's r²SCAN height, length and mass. That leaves out the entropy and the number of equivalent hops, which can add two or more decades, and an error of 0.1 eV is 0.75 decades at 400 °C.", "one pair's passages over the highest saddle": {"100 °C": {"r²SCAN": -47.3, "PBEsol": -46.2, "RPBE": -43.0, "optB86b-vdW": -44.8}, "400 °C": {"r²SCAN": -20.6, "PBEsol": -20.0, "RPBE": -18.2, "optB86b-vdW": -19.2}, "800 °C": {"r²SCAN": -8.2, "PBEsol": -7.8, "RPBE": -6.7, "optB86b-vdW": -7.3}}}, "the lowest form, in r²SCAN": {"form": "The guest is on a site of Ti, 0.21 Å from its centre. Empty or shared site: Ru (2.4 Å from the guest). An atom of Ti (2.8 Å from the guest) stands on a site of Ru.", "guest's nearest atoms' distances, Å": {"Ru": [2.67, 2.67, 2.67, 2.76, 2.76, 2.76], "Ti": [2.85, 2.96, 2.96, 2.96, 3.2, 3.2, 3.2]}, "guest's Bader charge, e": 1.45, "guest's Bader volume, Å³": 10.2, "guest's moment, μB": 0.08, "relaxation volume, Å³": 4.1, "atoms around the guest (x y z from it, Å)": "Ru -1.70 -1.46 -1.46; Ru 1.46 1.70 -1.46; Ru 1.46 -1.46 1.70; Ru -1.67 1.67 -1.43; Ru -1.67 -1.43 1.67; Ru 1.43 1.67 1.67; Ti -1.65 1.65 1.64; Ti -0.10 0.10 -2.96; Ti -0.10 -2.96 0.10; Ti 2.96 0.10 0.10; Ti -3.20 0.09 0.09; Ti -0.09 3.20 0.09; Ti -0.09 0.09 3.20"}, "the highest saddle, in r²SCAN": {"on a hop in which": "an atom of Ru moves 3.17 Å", "that atom's nearest atoms' distances, Å": {"Ti": [2.3, 2.33, 2.38], "Sc": [2.41]}, "guest's nearest atoms' distances, Å": {"Ru": [2.41, 2.6, 2.63, 2.65, 2.7, 2.75], "Ti": [2.74, 2.98, 3.02, 3.07, 3.1]}, "guest's Bader charge, e": 1.35, "guest's Bader volume, Å³": 9.7, "guest's moment, μB": 0.09, "relaxation volume, Å³": 9.4, "atoms around the guest (x y z from it, Å)": "Ru -1.59 -1.81 -0.04; Ru 1.52 1.43 -1.54; Ru 1.52 1.42 1.60; Ru -1.61 1.45 -1.52; Ru -1.62 1.45 1.59; Ti 1.49 -1.73 1.53; Ru 1.53 -1.72 -1.51; Ti -0.04 2.98 0.04; Ti -0.08 -0.18 -3.01; Ti 3.07 -0.13 0.02; Ti -0.11 -0.16 3.09; Ti -3.20 -0.06 0.04; Ti 0.08 -3.43 -0.01"}, "path": {"about": "Energies here are r²SCAN's with the quicker settings, over form A, which is the lowest with the final ones. These hops can be repeated without end, and each round advances the guest by 1.77 Å along [1 -1 -1] on average.", "forms": {"A": {"energy, eV": 0.0, "form": "The guest is on a site of Ti, 0.21 Å from its centre. Empty or shared site: Ru (2.4 Å from the guest). An atom of Ti (2.8 Å from the guest) stands on a site of Ru."}, "B": {"energy, eV": 0.04, "form": "The guest is on a site of Ti, 0.17 Å from its centre. Empty or shared site: Ru (2.5 Å from the guest). An atom of Ti (2.8 Å from the guest) stands on a site of Ru."}, "C": {"energy, eV": 0.48, "form": "The guest is on a site of Ti, 0.14 Å from its centre. Empty or shared site: Ru (2.5 Å from the guest). An atom of Ti (2.7 Å from the guest) stands on a site of Ru."}, "D": {"energy, eV": 1.96, "form": "The guest is on a site of Ru, 0.69 Å from its centre. Empty or shared site: Ti (2.0 Å from the guest). An atom of Ti (2.7 Å from the guest) stands on a site of Ru."}, "E": {"energy, eV": 0.88, "form": "The guest is on a site of Ru, 0.11 Å from its centre. Empty site: Ru (3.2 Å from the guest)."}}, "hops": [{"from": "B", "to": "C", "in which": "an atom of Ru moves 3.17 Å", "top, eV": 4.34}, {"from": "C", "to": "D", "in which": "the guest moves 1.83 Å", "top, eV": 1.99}, {"from": "D", "to": "E", "in which": "an atom of Ti moves 2.39 Å", "top, eV": 2.63}, {"from": "E", "to": "E", "in which": "the guest moves 3.28 Å", "top, eV": 2.53}, {"from": "E", "to": "D", "in which": "an atom of Ti moves 2.39 Å", "top, eV": 2.63}, {"from": "D", "to": "C", "in which": "the guest moves 1.83 Å", "top, eV": 1.99}, {"from": "C", "to": "B", "in which": "an atom of Ru moves 3.17 Å", "top, eV": 4.34}]}, "notes_on_the_results": {"doubts": ["The final run for the lowest pair fell 0.34 eV into another electronic or magnetic state, and the atoms weren't relaxed again.", "The final run for the highest saddle fell 0.27 eV into another electronic or magnetic state, and the atoms weren't relaxed again.", "In r²SCAN the guest and a vacancy on the Ru sites still attract by 0.48 eV when 5.31 Å apart. If that comes from the cell's size, that site's solution, binding and activation energies are off by up to as much.", "The final run for another saddle fell 0.31 eV into another electronic or magnetic state, and the atoms weren't relaxed again.", "A host atom's hop limits the path, and atoms can take wrong sites well under its top. Cycles with two host atoms on wrong sites weren't tried, so the barrier is an upper bound.", "The host's atoms are arranged otherwise in the lowest pair than round the lone vacancy. The other methods take r²SCAN's choice for each, which may itself make their binding energies differ."]}, "run_times": ["r²SCAN relaxation of the perfect supercell, in our DFT code (108 atoms): 68 s on 16 vCPUs (AMD EPYC).", "r²SCAN single points at the full cutoff, on the fine mesh with a search for lower electronic states, and on the coarse mesh, in our DFT code, 2 runs (107 to 108 atoms): 961 to 1,206 s each on 16 vCPUs (AMD EPYC).", "single points in PBEsol, RPBE, optB86b-vdW, in our DFT code, 2 runs (107 to 108 atoms): 183 to 217 s each on 8 vCPUs (AMD EPYC).", "relaxations of a reference crystal or molecule in each functional, in our DFT code, 8 runs (2 atoms): 6 to 20 s each on 8 vCPUs (AMD EPYC).", "a search for forms and paths with the learned potential PET-OMat-S 1.0, which only proposes structures (107 atoms): 390 s on 8 vCPUs (AMD EPYC).", "a stretch of the search for the lowest path, which is many r²SCAN relaxations and elastic bands, in our DFT code (107 atoms): 299 s on one H100.", "r²SCAN single points at the full cutoff, on the fine mesh with a search for lower electronic states, and on the coarse mesh, in our DFT code, 6 runs (107 to 108 atoms): 45 to 54 s each on one H100.", "single points in PBEsol, RPBE, optB86b-vdW, in our DFT code, 2 runs (107 to 108 atoms): 12 to 163 s each on one H100.", "a search for single sites' forms with the learned potential PET-OMat-S 1.0, which only proposes structures, 2 runs (107 to 108 atoms): 38 to 382 s each on 4 vCPUs (AMD EPYC).", "r²SCAN relaxations of one site, in our DFT code, 2 runs (107 to 108 atoms): 60 to 127 s each on 8 vCPUs (AMD EPYC, AMD EPYC 9755)."]}